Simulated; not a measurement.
{"formula": "ThB4", "space_group": "P4/mbm", "property": "optical response and colour of a metal", "method": {"name": "r²SCAN", "program": "dft", "known_error": "In our tests on 21 metals, its reflectance near 633 nm missed the measured one by 4 percentage points in the median, but by 19 to 28 in copper, TiN and AuAl₂, and in an earlier test by 38 in VN."}, "notes": ["The spectrum is that of independent particles, without local fields or spin–orbit coupling. The free electrons' damping isn't calculated, but taken as 0.1 eV. The transitions between bands are smeared by 0.1 eV, and their lifetimes, which would smooth peaks and dips, are left out.", "A reflectance is a flat surface's at normal incidence, and the colour is that of its mirror reflection in daylight. They and ε are means over polarisations. The film is free-standing and has that mean ε, and the sunlight is AM1.5G. The sphere is far smaller than the wavelength, and a value for a range is a mean over photon energy.", "The lowest plasmon is taken as the first energy at which ε₁ rises through zero with an ε₂ under 2, or under 5 if that zero is sharp. The strongest peak of energy loss can lie far higher. Over 8 eV ε₁ often grazes zero, so the plasmon can be many eV wide, and another zero could have counted. Its energy hasn't been tested against measurement."], "values": {"unscreened_plasma_energy_of_free_electrons_eV": 4.9, "least_unscreened_plasma_energy_over_polarisations_eV": 4.1, "polarisation_of_plasmon_and_onset": "along c", "lowest_plasmon_eV": 17.77, "interband_onset_eV": null, "reflectance_percent": {"450 nm": 36, "550 nm": 44, "633 nm": 50, "650 nm": 50}, "permittivity_at_633_nm": {"ε1": -0.76, "ε2": 14}, "interband_ε2": {"0.5 eV": 36, "0.75 eV": 16, "1 eV": 15, "1.25 eV": 14, "1.5 eV": 14, "2 eV": 13, "3 eV": 9.6, "5 eV": 10}, "plasmonic_quality_−ε1/ε2_at_633_nm": 0.05, "colour_CIELAB": {"L*": 72, "a*": 3, "b*": 10, "C*": 10}, "sunlight_absorbed_by_an_opaque_piece_percent": 47, "daylight_through_a_10_nm_film_percent": 38, "width_of_hyperbolic_range_eV": 0.0, "absorption_of_a_small_sphere_in_water_um2_per_um3": {"400 to 700 nm": 18, "700 to 1350 nm": 7.9}, "mean_interband_ε2_from_800_to_2500_nm": 17}, "structure": {"cell": {"a": 7.26, "c": 4.122}, "sites": [["Th", "4g", 0.1853, 0.6853, 0], ["B", "4e", 0, 0, 0.2009], ["B", "4h", 0.4098, 0.9098, 0.5], ["B", "8j", 0.039, 0.1745, 0.5]], "relaxed_in": "r²SCAN", "starting_structure": "a measured one from the Crystallography Open Database"}, "ground_state": {"method": "r²SCAN", "program": "dft", "energy_above_hull_meV_per_atom": 0, "magnetic_order": "none"}, "notes_on_the_results": {"notes": ["The free electrons' plasma energy is 4.90 eV (4.1 across c and 6.2 along c). The plasmon is given for light polarised along c, where the crystal conducts best. That polarisation's ε₁ first rises through zero at 2.48 eV, but with an ε₂ of 6.5 that is too damped to count as a plasmon. The lowest zero that is sharp, or has little loss, is the plasmon at 17.77 eV.", "Up to 8 eV, the mean ε₂ of the transitions between bands has a local peak of 12 at 4.7 eV. For light polarised along c, the ε₂ of the transitions between bands is already over 1 at 0.3 eV, the lowest energy that is looked at, so no onset is given. A clear window, in which it stays under 1 just above the plasmon, is looked for only where the plasmon lies under 5 eV.", "At 633 nm, by axis, ε is 1.2 + 15i across c and −4.7 + 14i along c. Depending on the polarisation, it reflects 47% across c and 56% along c, a contrast of 9 points.", "The absorption of a small sphere of it in water has no strong, clear peak between 0.5 and 5 eV, but rises to 44 μm² per μm³ by 5 eV. The sphere's plasmon needs ε₁ near −3.5 and a small ε₂.", "From 1.39 eV to 2.48 eV, ε₁ is negative for one polarisation and positive for another, and that is the widest of several such stretches. But to count as hyperbolic it has to be larger in size than ε₂ in both, and no such range is 0.05 eV wide. Within that stretch it comes nearest at 2.35 eV, where ε is 3.6 + 11i across c and −2.2 + 7.0i along c."]}, "run_times": {"this_property": ["r²SCAN single point with independent-particle optics (20 atoms, 252 k-points, 120 empty bands): 73 min on 4 vCPUs (AMD EPYC)."]}}